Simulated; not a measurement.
{"formula": "Ba2Pt8As", "space_group": "Amm2", "property": "orbital make-up of the electronic states", "method": {"name": "r²SCAN, with Löwdin's projections of the states", "program": "our DFT code", "known_error": "In our tests on 61 crystals, our DFT code and VASP agreed within 0.05 eV on a centre and 1 point on a share nine times in ten, but another choice of orbitals often changes a share by 10 to 60% of itself, and typically moves a centre by 0.1 eV, or by 0.3 for an early metal's d and 0.7 for a metal's p."}, "notes": ["Our DFT code projects the states on free atoms' orbitals, made orthogonal by Löwdin's method, and our own script averages over energy, so counts and shares are approximate.", "A shell's centre is the mean energy of the middle 80% of its filled states, over all its element's atoms, and its marks are the means around their 10% and 90% points. Its count includes its share of the bonds, so a formally empty shell has one too.", "Energies are from the Fermi level, and states are counted down to −12 eV, or −17 for Ba 5p, As 4s and As 4p. A shell may have gaps between its marks, so its centre is a mean and needn't be a level. Weight in a distant band can pull a mark far out, and the centre too.", "Densities of states are of both spins, and are converged to about 5%, except beside narrow peaks and in dips. Those at the Fermi level are averaged over about 0.1 eV, so beside a steep edge they take in its tail.", "The rest of the states lies in shells that aren't named, such as most elements' outer s, or in no orbital, as between the atoms. Most metals' empty p shells aren't projected on, so their neighbours' counts and shares take in part of that weight.", "The empty d shell of Ba is projected on for the shares, and not for the counts.", "The d shell of Ba is wide enough to take in part of the neighbours' states, so its weight at the Fermi level can be too high.", "These states are calculated without spin–orbit coupling, which would split Ba 5p and Pt 5d."], "values": {"filled_shells": {"Ba 5p": {"electrons_per_atom": 6.0, "centre_eV": -12.66, "lower_mark_eV": -13.0, "upper_mark_eV": -10.8}, "Pt 5d": {"electrons_per_atom": 9.0, "centre_eV": -2.98, "lower_mark_eV": -5.2, "upper_mark_eV": -1.0}, "As 4s": {"electrons_per_atom": 1.6, "centre_eV": -12.45, "lower_mark_eV": -13.6, "upper_mark_eV": -6.0}, "As 4p": {"electrons_per_atom": 3.6, "centre_eV": -4.98, "lower_mark_eV": -7.1, "upper_mark_eV": -1.3}}, "states_at_the_fermi_level_per_eV_per_atom": 0.46, "mean_states_per_eV_per_atom_in_ranges_from_the_fermi_level": {"−1.5 to 0 eV": 0.96, "−0.3 to 0 eV": 0.4, "0 to 0.3 eV": 0.48, "0 to 1.5 eV": 0.39}, "shares_at_the_fermi_level_percent": {"Pt 5d": 74, "Ba 5d": 5, "As 4p": 5, "As 4s": 1, "the rest": 14}, "states_at_the_fermi_level_per_eV_per_atom_of_its_element": {"Ba 5d": 0.14, "Pt 5d": 0.47, "As 4s": 0.043, "As 4p": 0.26}}, "structure": {"cell": {"a": 4.268, "b": 18.279, "c": 5.591}, "sites": [["Ba", "4d", 0, 0.1224, 0], ["Pt", "2a", 0, 0, 0.4962], ["Pt", "2b", 0.5, 0, 0.151], ["Pt", "4d", 0, 0.2023, 0.4999], ["Pt", "4e", 0.5, 0.1135, 0.4978], ["Pt", "4e", 0.5, 0.2492, 0.2475], ["As", "2b", 0.5, 0, 0.7229]], "relaxed_in": "r²SCAN", "starting_structure": "a calculated one, made by putting other elements into a structure from the Materials Project or the Crystallography Open Database and relaxing it with the learned potential PET-OMat"}, "ground_state": {"method": "r²SCAN", "program": "our DFT code", "energy_above_hull_meV_per_atom": 0, "magnetic_order": "none"}, "notes_on_the_results": {"notes": ["Within 1.5 eV of the Fermi level the density of states, per eV and atom and averaged over about 0.1 eV, is highest (1.83) at the lower end of that range. Within 1.5 eV of the Fermi level it is lowest (0.30) at +1.30 eV."]}, "run_times": {"this_property": ["Our DFT code, r²SCAN single point with density of states, 2 runs (11 atoms, 392 k-points, 2,160-point k-mesh for the density of states): 95 s to 1.7 min each on 16 vCPUs (AMD EPYC).", "Of these, the runs added for the analysis of the shells (methods run: r²SCAN) used 27 vCPU-minutes.", "Of these, the runs added for the analysis of the Fermi level (methods run: r²SCAN) used 25 vCPU-minutes.", "A calculation may also rest on runs that weren't added for it."]}}